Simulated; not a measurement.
{"reaction": "Mo(PhEt)2 → Mo(PhEt) + PhEt", "what": "Loss of PhEt from bis(ethylbenzene)molybdenum as a neutral molecule, in the gas", "ligands": {"PhEt": "ethylbenzene"}, "about": "Each species is calculated as one uncharged molecule in vacuum, in its lowest form found, whatever its form in a real solid, liquid or vapour. Molecules are chosen to fill series, and some have never been made.", "method": {"program": "The DFT code, in Gaussian basis sets, with all electrons and scalar relativity (X2C).", "structures": "Shapes, conformers and spins were searched with the learned potential OrbMol-v2. The lowest few of each spin were then relaxed in PBE0-D3(BJ), which also gave the harmonic vibrations. That used x2c-TZVPPall on C and H, and the energies' basis on other atoms.", "energies": "Single points on those structures, each with a search for lower electronic states, in x2c-TZVPPall (quadruple zeta from K on) with added diffuse functions, and with no counterpoise correction. Open shells are unrestricted, and so is a singlet where that lowers it. Each species has the spin that is lowest in ωB97M-V, which is the main method. ωB97M(2) is a double hybrid. Its second-order term can fail badly for a partly filled d shell, above all in the first row.", "CCSD(T)": "On restricted Hartree–Fock orbitals, in x2c-TZVPPall, plus MP2's change on going to x2c-QZVPPall with added diffuse functions. Hf to Hg instead have cc-pwCVTZ-PP and cc-pwCVQZ-PP, with core potentials. The valence is correlated, with any shells just under it, and the rest is frozen. It isn't extrapolated to a complete basis.", "thermal_terms": "An ideal gas at 1 bar, of rigid rotors with PBE0-D3(BJ)'s unscaled harmonic vibrations. The entropy of modes under about 100 cm⁻¹ is damped by Grimme's formula. Only one conformer counts, so entropies and free energies of floppy molecules are rough. All the methods share these terms, and the spin–orbit shift.", "charges_and_bond_orders": "Intrinsic charges and spin populations come from the DFT code's own form of intrinsic atomic orbitals, and bond orders are Wiberg–Mayer indices in similar orbitals.", "spin_orbit_coupling": "Its shift is that of self-consistent two-component PBE0, in a triple-zeta basis with spin–orbit core potentials on heavy atoms. A light degenerate radical has its first-order lowering instead, and a free F, Cl or Br atom has its hydride's shift plus that lowering (an atom's from the DFT code's built-in PBE atom)."}, "check_against_measurements": "This reaction counts as unchecked, as the check had too few cases like it. On 25 measured binding enthalpies of neutral ligands (mostly CO on transition metals, and amines and ethers on group 13), ωB97M-V is off by a mean of 13 kJ/mol (12%), and misses the marks that were set beforehand.", "check_of_the_search": "Of 139 random reactions that were searched again, with 2.5 times the effort and other random starts, 0 of 263 species and 2 of 32 saddles came out over 4 kJ/mol lower. The largest fall in a barrier was 41 kJ/mol (13%). The reaction enthalpies moved by a mean of 0.1 kJ/mol (0.04%). That leaves out 1 whose repeat hadn't ended.", "doubts": ["Some of these results are doubtful; see the notes after them."], "products_less_reactants": {"enthalpy_at_298_K_kJ_per_mol": {"ωB97M-V": 341.3, "PBE0-D3(BJ)": 351.2, "r²SCAN-D4": 355.3, "ωB97M(2)": 390.0, "CCSD(T)": 380.4}, "agreement": "The 5 values agree on its sign. They span 49 kJ/mol, or 14% of ωB97M-V's.", "its_parts_kJ_per_mol": {"ωB97M-V electronic energy": 346.9, "spin–orbit shift": -0.6, "PBE0-D3(BJ) zero-point energy": -5.6, "heating to 298 K": 0.6}, "PBE0-D3(BJ)_entropy_at_298_K_J_per_mol_K": 213, "ωB97M-V_Gibbs_energy_at_1_bar_kJ_per_mol": {"298 K": 278, "500 K": 234, "700 K": 191}, "D3(BJ)_dispersion's_part_of_PBE0's_value_kJ_per_mol": 27.2}, "the_broken_bond_in_PBE0-D3(BJ)": {"ligand": "PhEt", "binds": "by 6 of its 6 possible donor atoms", "distances_Å": {"Mo–C": [2.261, 2.261, 2.263, 2.264, 2.264, 2.272]}, "sum_of_those_bonds'_orders": 2.02, "ligand's_intrinsic_charge_e": -0.19, "ligand's_Bader_charge_e": -0.47, "electronic_energy_to_part_the_unrelaxed_fragments_kJ_per_mol": 397, "their_relaxation_afterwards_kJ_per_mol": {"the rest": -29, "the ligand": -10}}, "ceilings_on_the_rate": {"method": "A rough ceiling, as no path was searched: the equilibrium constant, times the rate at which the two products would rejoin if every collision of hard spheres 5 Å across did so, and at most kT/h. A barrier to rejoining, a change of spin or the need to line up makes the real rate lower, perhaps by powers of ten. It's the forward rate alone, in the high-pressure limit, so a small molecule at a reactor's pressure can be far slower, and a surface far faster. The rates aren't checked against measurements, and an error of 10 kJ/mol changes one 8-fold at 300 °C. The methods share their entropies, whose error can be tenfold too, and isn't in the spread.", "200 °C": {"log10_of_the_rate_per_s": {"ωB97M-V": -16.8, "PBE0-D3(BJ)": -17.9, "r²SCAN-D4": -18.3, "ωB97M(2)": -22.2, "CCSD(T)": -21.1}, "spread_across_methods_in_powers_of_ten": 5.4, "in_ωB97M-V": {"set_by": "the products' parting", "ΔH_kJ_per_mol": 339, "log10_of_the_prefactor_of_exp(−ΔH/RT)_per_s": 20.6}}, "300 °C": {"log10_of_the_rate_per_s": {"ωB97M-V": -10.2, "PBE0-D3(BJ)": -11.1, "r²SCAN-D4": -11.5, "ωB97M(2)": -14.7, "CCSD(T)": -13.8}, "spread_across_methods_in_powers_of_ten": 4.4, "in_ωB97M-V": {"set_by": "the products' parting", "ΔH_kJ_per_mol": 337, "log10_of_the_prefactor_of_exp(−ΔH/RT)_per_s": 20.5}}, "400 °C": {"log10_of_the_rate_per_s": {"ωB97M-V": -5.6, "PBE0-D3(BJ)": -6.4, "r²SCAN-D4": -6.7, "ωB97M(2)": -9.4, "CCSD(T)": -8.7}, "spread_across_methods_in_powers_of_ten": 3.8, "in_ωB97M-V": {"set_by": "the products' parting", "ΔH_kJ_per_mol": 335, "log10_of_the_prefactor_of_exp(−ΔH/RT)_per_s": 20.4}}}, "species": [{"species": "Mo(PhEt)2", "name": "bis(ethylbenzene)molybdenum", "formula": "C16H20Mo", "spin": "singlet", "spins_tried": ["singlet", "triplet", "quintet"], "starts_relaxed": {"by the learned potential": 46, "by DFT, until clearly higher": 6}, "in_PBE0-D3(BJ)": {"bonds_to_the_centre": [{"ligand": "PhEt", "count": 2, "binds": "by 6 of its 6 possible donor atoms", "distances_Å": {"Mo–C": [2.261, 2.261, 2.263, 2.264, 2.264, 2.272]}, "sum_of_those_bonds'_orders": 2.02, "ligand's_intrinsic_charge_e": -0.19}], "angles_degrees": {"PhEt–Mo–PhEt": [180]}, "centre's_charge_e": {"intrinsic": 0.37, "Bader": 0.95}, "dipole_moment_D": 0.44, "highest_filled_level_eV": -4.02, "orbital_gap_eV": 3.52, "zero_point_energy_kJ_per_mol": 830.8, "entropy_at_298_K_J_per_mol_K": 514, "strongest_harmonic_infrared_bands_[cm⁻¹,km/mol]": [[384, 120], [3047, 103], [3124, 116], [3197, 79], [3207, 62]], "atoms_Å": "Mo 0.000 0.000 0.000; C 0.968 -3.107 3.451; C 0.028 -2.390 2.489; C 0.748 -1.399 1.627; C 0.933 -0.062 2.059; C 1.661 0.861 1.276; C 2.217 0.454 0.042; C 2.048 -0.878 -0.398; C 1.319 -1.795 0.391; H 0.426 -3.824 4.071; H 1.744 -3.648 2.907; H 1.465 -2.395 4.113; H -0.755 -1.873 3.051; H -0.477 -3.120 1.851; H 0.493 0.257 2.997; H 1.779 1.883 1.613; H 2.761 1.163 -0.569; H 2.464 -1.193 -1.347; H 1.178 -2.811 0.043; C -4.519 -1.385 0.393; C -3.044 -1.427 0.775; C -2.223 -0.467 -0.031; C -2.048 0.872 0.397; C -1.322 1.796 -0.387; C -0.761 1.389 -1.617; C -0.934 0.059 -2.062; C -1.661 -0.859 -1.272; H -5.101 -2.091 0.990; H -4.934 -0.387 0.548; H -4.657 -1.639 -0.660; H -2.653 -2.438 0.634; H -2.929 -1.193 1.836; H -2.465 1.183 1.348; H -1.184 2.812 -0.036; H -0.189 2.090 -2.212; H -0.497 -0.261 -2.999; H -1.779 -1.883 -1.607"}}, {"species": "Mo(PhEt)", "name": "(ethylbenzene)molybdenum", "formula": "C8H10Mo", "spin": "singlet", "spins_tried": ["singlet", "triplet", "quintet", "septet"], "starts_relaxed": {"by the learned potential": 204, "by DFT, until clearly higher": 10}, "in_PBE0-D3(BJ)": {"bonds_to_the_centre": [{"ligand": "PhEt", "count": 1, "binds": "by 6 of its 6 possible donor atoms", "distances_Å": {"Mo–C": [2.154, 2.154, 2.155, 2.155, 2.156, 2.157]}, "sum_of_those_bonds'_orders": 3.38, "ligand's_intrinsic_charge_e": -0.42}], "centre's_charge_e": {"intrinsic": 0.42, "Bader": 0.79}, "dipole_moment_D": 3.07, "highest_filled_level_eV": -4.25, "orbital_gap_eV": 2.74, "zero_point_energy_kJ_per_mol": 412.4, "entropy_at_298_K_J_per_mol_K": 377, "strongest_harmonic_infrared_bands_[cm⁻¹,km/mol]": [[832, 38], [854, 64], [3045, 38], [3122, 64], [3178, 43]], "atoms_Å": "Mo 0.000 0.000 0.000; C 1.866 -3.924 -1.605; C 1.010 -3.127 -0.627; C 0.988 -1.663 -0.952; C 0.001 -1.129 -1.835; C -0.028 0.263 -2.139; C 0.944 1.136 -1.572; C 1.943 0.612 -0.703; C 1.967 -0.781 -0.403; H 1.872 -4.987 -1.355; H 2.898 -3.567 -1.596; H 1.490 -3.816 -2.624; H 1.391 -3.268 0.390; H -0.013 -3.517 -0.635; H -0.774 -1.782 -2.222; H -0.824 0.665 -2.756; H 0.888 2.202 -1.755; H 2.650 1.281 -0.225; H 2.693 -1.167 0.305"}}, {"species": "PhEt", "name": "ethylbenzene", "formula": "C8H10", "smiles": "CCc1ccccc1", "spin": "singlet"}], "notes_on_the_results": {"doubts": ["ωB97M-V's reaction energy is 39 kJ/mol below CCSD(T)'s 386 (both electronic), so the main value is unsure."]}, "run_times": ["search over shapes, conformers and spins, with the learned potential OrbMol-v2, 3 runs (18 to 37 atoms): 34 to 339 s each on 4 vCPUs (AMD EPYC).", "PBE0-D3(BJ) relaxations and vibrations, in the DFT code (37 atoms): 1,045 s on 16 vCPUs (AMD EPYC).", "single points in four functionals, with PBE0's charges and bond orders, in the DFT code (37 atoms): 579 s on 16 vCPUs (AMD EPYC).", "PBE0-D3(BJ) relaxations and vibrations, in the DFT code, 2 runs (18 to 19 atoms): 66 to 1,731 s each on 8 vCPUs (AMD EPYC).", "single points in four functionals, with PBE0's charges and bond orders, in the DFT code, 2 runs (18 to 19 atoms): 55 to 1,506 s each on 8 vCPUs (AMD EPYC).", "PBE0 single points without and with spin–orbit coupling, in the DFT code (37 atoms): 35 s on 16 vCPUs (AMD EPYC).", "CCSD(T) in a triple-zeta basis, and MP2 in a quadruple-zeta one, in the DFT code (37 atoms): 164 s on one H200.", "PBE0 single points without and with spin–orbit coupling, in the DFT code (19 atoms): 76 s on 8 vCPUs (AMD EPYC).", "CCSD(T) in a triple-zeta basis, and MP2 in a quadruple-zeta one, in the DFT code (19 atoms): 337 s on 32 vCPUs (AMD EPYC).", "PBE0 single points without and with spin–orbit coupling, in the DFT code (18 atoms): 8 s on 4 vCPUs (AMD EPYC).", "CCSD(T) in a triple-zeta basis, and MP2 in a quadruple-zeta one, in the DFT code (18 atoms): 154 s on 16 vCPUs (AMD EPYC).", "PBE0-D3(BJ) single points of the two unrelaxed fragments, in the DFT code (19 atoms): 36 s on 16 vCPUs (AMD EPYC)."]}